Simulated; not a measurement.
{"formula": "Ir3S8", "space_group": "R-3", "property": "Bader charges", "method": {"name": "r²SCAN, with Bader's analysis of the density", "program": "our DFT code", "known_error": "In our tests on over 100 crystals, our DFT code's and VASP's mean charges of an element differed by 0.01 e in the median, and by about 0.3 e at most, in perchlorates, where our DFT code's match a calculation with all the electrons."}, "notes": ["Sites are numbered by element in the order of the structure's list, and are given only where an element's atoms differ by 0.05 e or more.", "A Bader charge is not an oxidation state: in a salt it's usually smaller, and in an alloy it also counts how the atoms share the space.", "Our own script averages the atoms' charges, and gives any maximum of the density on a bond between two like atoms of a non-metal or metalloid to those atoms.", "Electrons between the atoms, as in an electride, count as an atom's unless the density has a maximum there.", "The values leave out spin–orbit coupling.", "The remaining notes are on the crystal's structure and ground state.", "The ground state's two gaps alone don't show whether spin–orbit coupling has inverted the bands."], "caution": "The crystal's structure or ground state is in some doubt; see the notes after the results.", "values": {"mean_charges_e": {"Ir": 0.6, "S": -0.23}, "charges_of_unlike_sites_e": {"S1": -0.34, "S2": -0.19}, "mean_basin_volumes_Å3": {"Ir": 15.3, "S": 17.2}}, "structure": {"cell": {"a": 7.993, "c": 9.965}, "sites": [["Ir", "9d", 0.5, 0, 0.5], ["S", "6c", 0, 0, 0.1283], ["S", "18f", 0.0208, 0.264, 0.3679]], "relaxed_in": "r²SCAN", "starting_structure": "a calculated one from the Materials Project"}, "ground_state": {"method": "r²SCAN", "program": "our DFT code", "energy_above_hull_meV_per_atom": 0, "magnetic_order": "antiferromagnetic"}, "notes_on_the_results": {"notes": ["The remaining notes are on the crystal's structure and ground state.", "Learned potentials relaxed some other structures of this formula and put them higher, and DFT didn't calculate them, so one may still be lower.", "DFT often gives a metal weak moments that the real one lacks, so this one's may not be real.", "The ground state's bands, in r²SCAN, touch or overlap only slightly, and that functional can close a real gap."]}, "run_times": {"this_property": ["Our DFT code, r²SCAN single point with Bader charges (22 atoms, 324 k-points, spin-polarised): 27 s on 16 vCPUs (AMD EPYC)."]}}